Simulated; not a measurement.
{"formula": "SrBi2Ta2O9", "space_group": "Cmc2_1", "property": "large polarons", "method": {"name": "r²SCAN+rVV10, by Fröhlich's model and Feynman's solution of it, from the band masses, the Born charges and the vibrations at Γ, with the response to a field in r²SCAN", "program": "dft", "known_error": "In our tests on six simple semiconductors and halides, the electrons' coupling lay within 20% of the value that follows from measurements in five (listed by Devreese, arXiv:cond-mat/0004497) and was half of it in CuCl (whose measured phonon we took from memory), and holes, edges of d or f bands and compounds of Pb, Bi or Po weren't tested."}, "notes": ["Spin–orbit coupling is left out. Where an edge is made of the levels of Bi or Ta, other than s levels, it can change that carrier's mass severalfold, and the other values change with the mass.", "Masses are in electron masses, at the polar phonons' energy from each band edge, and α is the Fröhlich coupling. The model leaves out short-range forces, which can trap a carrier whatever its α.", "Here k is in the reciprocal vectors of the cell that is given.", "The remaining notes are on the crystal's structure and ground state.", "A crystal with this formula and space group has been made, but this one began from another, predicted structure, and needn't have the same arrangement of atoms.", "Without spin–orbit coupling, a wide gap in r²SCAN+rVV10 of an oxide of Bi is typically within about 10% of the measured edge of absorption.", "With spin–orbit coupling a gap in r²SCAN+rVV10 is usually too narrow, so it needn't be nearer the real one than the gap without."], "caution": "Some of these results are doubtful; see the notes after them.", "structure": {"cell": {"a": 30, "b": 5.529, "c": 5.512}, "sites": [["Sr", "4a", 0, 0.2452, 0], ["Bi", "8b", 0.1978, 0.2712, 0.564], ["Ta", "8b", 0.0691, 0.2536, 0.5001], ["O", "4a", 0, 0.2089, 0.5018], ["O", "8b", 0.0556, 0.5009, 0.7503], ["O", "8b", 0.0685, -0.0011, 0.2522], ["O", "8b", 0.131, 0.324, 0.5017], ["O", "8b", 0.2154, 0.39, 0.2151]], "relaxed_in": "r²SCAN+rVV10", "starting_structure": "a calculated one from the Materials Project"}, "values": {"electron_frohlich_coupling": 3.24, "electron_polaron_binding_meV": 223, "electron_polaron_mass_m_e": 2.7, "hole_frohlich_coupling": null, "hole_polaron_binding_meV": null, "hole_polaron_mass_m_e": null, "mean_longitudinal_polar_phonon_meV": 66}, "ground_state": {"method": "r²SCAN+rVV10", "program": "dft", "energy_above_hull_meV_per_atom": 120, "magnetic_order": "none"}, "notes_on_the_results": {"notes": ["ε∞ is 4.52 and ε₀ is 34.3, and 1/ε∞ − 1/ε₀, as a mean over directions, is 0.191. The longitudinal polar modes that screen most lie between 34 and 108 meV. One mean stands for them only roughly.", "Electrons, at a point near k = (0, 0.44, 0.36): the conductivity mass is 1.0, and α uses ⟨√m⟩² = 1.3. Summed over the polar modes, α is 3.24, and with a mean phonon of 66 meV the length √(ħ/2mω) is 6.6 Å. The polaron is bound by 223 meV, and its mass is 2.7. With the band's anisotropy, the coupling adds to the polaron's mass, to first order, as α = 4.51 would in a round band. By direction and band, the masses run from about 0.46 to 8.6 or more, so one mass stands for them only roughly.", "Holes, at Γ: the conductivity mass is 3.5, and α uses ⟨√m⟩² = 3.7, over 3 bands. Summed over the polar modes, α is 5.43, and with a mean phonon of 66 meV the length √(ħ/2mω) is 4.0 Å. The polaron is bound by 387 meV, and its mass is 29. With the band's anisotropy, the coupling adds to the polaron's mass, to first order, as α = 6.94 would in a round band. The bands' mixing, which is left out, would make the polaron heavier. By direction and band, the masses run from about 1.0 to 26 or more, so one mass stands for them only roughly. The polaron's mass is unsure, since at so strong a coupling it rises steeply with any error in α, and the carrier may trap itself. Many carriers would lie further from the edge than the band was followed, so the conductivity mass and the polaron's mass are rough. None of these numbers for the holes counts as a value, since in some directions their band turns back short of the energy at which its mass is fitted, so that the fitted masses jump from one direction to the next, and since in r²SCAN+rVV10 another valley, or a flat stretch of the band, lies within 0.05 eV of their edge, and the model leaves that out.", "Each band within 0.12 eV of an edge is calculated out to 0.4 Å⁻¹ from it, and interpolated smoothly between the calculated directions. The conductivity mass is from the carriers' mean squared speed in those bands, by Boltzmann's weights. Their kT is set to two fifths of the phonons' energy, so that a parabolic band's current would be carried at that energy.", "For the coupling and the range of masses, a band is taken as a parabola in each direction, which understates α and the polaron's mass where it flattens further out. Where it doesn't reach the phonons' energy, the parabola is fitted where it comes nearest to that, and is rough. In the coupling, a split-off band counts by its Boltzmann factor at 300 K, or is left out if it's over 0.04 eV away and flat in some direction. A polaron's mass is the conductivity mass times the factor that Feynman's whole solution gives for the ellipsoid that best fits its band.", "The lowest vibration at Γ, at 5 cm⁻¹, is too near zero to tell whether the crystal would distort.", "The remaining notes are on the crystal's structure and ground state.", "The crystal's relaxation moved far from the starting structure.", "The crystal lies 120 meV per atom above another structure of this formula, a measured one (COD 1525918) in space group Cmc2_1 too but with its atoms arranged differently."]}, "run_times": {"this_property": ["r²SCAN+rVV10 finite-difference Γ-point phonons with their ground state (28 atoms, 30 k-points): 6.2 min on 16 vCPUs (AMD EPYC).", "r²SCAN DFPT permittivity and Born charges with their ground state (28 atoms, 30 k-points, further k-points of its own for the field's response): 39 s on 16 vCPUs (AMD EPYC).", "r²SCAN+rVV10 single point with band energies, 4 runs (28 atoms, 20 k-points): from 12 s (bands at 15 k-points) to 87 s (bands at 204 k-points) on 16 vCPUs (AMD EPYC), summing to 2.5 min.", "r²SCAN+rVV10 single point with band energies (28 atoms, 20 k-points, bands at 1 k-point): 23 s on 4 vCPUs (Intel Xeon).", "r²SCAN+rVV10 single point with band energies (28 atoms, 20 k-points, bands at 204 k-points): 2.5 min on 16 vCPUs (Intel Xeon).", "Together these used 3.2 vCPU-hours."]}}